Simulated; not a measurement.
{"formula": "Zr9TiIn2", "space_group": "P4/mmm", "property": "plasma frequency and Fermi velocity", "method": {"name": "r²SCAN", "program": "The DFT code and BoltzTraP2 26.3.1", "known_error": "In our tests on 28 metals, its plasma frequencies missed the measured ones by 13% in the median and were mostly too high, most of all in the magnets Fe and FeSn, at 1.7 and 2.6 times the measured."}, "notes": ["BoltzTraP2 interpolated the bands from 1280 irreducible k-points. The sums over the Fermi surface are at 300 K, without spin–orbit coupling. The plasma frequency is Drude's, unscreened. All electrons are taken to have one mean free path λ, which isn't calculated. Correlations that make electrons heavier are left out."], "structure": {"cell": {"a": 4.46, "c": 13.414}, "sites": [["Zr", "1a", 0, 0, 0], ["Zr", "2e", 0, 0.5, 0.5], ["Zr", "2g", 0, 0, 0.3355], ["Zr", "4i", 0, 0.5, 0.1629], ["Ti", "1c", 0.5, 0.5, 0], ["In", "2h", 0.5, 0.5, 0.3323]], "relaxed_in": "r²SCAN", "starting_structure": "a calculated one from the Alexandria database"}, "values": {"plasma_frequency_eV": 2.68, "rms_fermi_velocity_1e5_m_per_s": 2.62, "resistivity_times_mean_free_path_1e-16_ohm_m2": 19.0, "lowest_plasma_frequency_eV": 2.37, "highest_plasma_frequency_eV": 2.82, "resistivity_times_mean_free_path_along_best_axis_1e-16_ohm_m2": 16.8, "resistivity_times_mean_free_path_along_worst_axis_1e-16_ohm_m2": 25.9}, "ground_state": {"method": "r²SCAN", "program": "dft", "energy_above_hull_meV_per_atom": 31, "magnetic_order": "none"}, "notes_on_the_results": {"notes": ["The plasma frequency is 2.82 eV in the ab plane and 2.37 along c, with a root mean square of 2.68. On their own k-mesh, these sums have 0.89 states per eV and atom at the Fermi level.", "The resistivity times λ is 16.8 × 10⁻¹⁶ Ω m² in the ab plane and 25.9 along c, with a harmonic mean of 19.0."]}, "run_times": {"this_property": ["r²SCAN single point with band energies, 9 runs (12 atoms, 243 k-points): from 8 s (bands at 44 k-points) to 44 s (bands at 1,280 k-points) on 16 vCPUs (AMD EPYC), summing to 3.2 min.", "BoltzTraP2, band interpolation and Boltzmann transport, 5 runs (12 atoms): from 3 s (12 bands, 90 irreducible k-points) to 16 s (12 bands, 1,280 irreducible k-points) on 4 vCPUs (AMD EPYC), summing to 31 s.", "Together these used 54 vCPU-minutes."]}}